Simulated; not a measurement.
{"formula": "SrAuIn", "space_group": "P-6m2", "property": "plasma frequency and Fermi velocity", "method": {"name": "r²SCAN", "program": "The DFT code and BoltzTraP2 26.3.1", "known_error": "In our tests on 28 metals, its plasma frequencies missed the measured ones by 13% in the median and were mostly too high, most of all in the magnets Fe and FeSn, at 1.7 and 2.6 times the measured."}, "notes": ["BoltzTraP2 interpolated the bands from 216 irreducible k-points. The sums over the Fermi surface are at 300 K, without spin–orbit coupling. The plasma frequency is Drude's, unscreened. All electrons are taken to have one mean free path λ, which isn't calculated. Correlations that make electrons heavier are left out."], "caution": "The crystal's structure or ground state is in some doubt; see the notes after the results.", "values": {"plasma_frequency_eV": 5.12, "rms_fermi_velocity_1e5_m_per_s": 7.26, "resistivity_times_mean_free_path_1e-16_ohm_m2": 14.6, "lowest_plasma_frequency_eV": 4.99, "highest_plasma_frequency_eV": 5.19, "resistivity_times_mean_free_path_along_best_axis_1e-16_ohm_m2": 14.4, "resistivity_times_mean_free_path_along_worst_axis_1e-16_ohm_m2": 14.8}, "structure": {"cell": {"a": 4.831, "c": 4.105}, "sites": [["Sr", "1a", 0, 0, 0], ["Au", "1d", "1/3", "2/3", 0.5], ["In", "1f", "2/3", "1/3", 0.5]], "relaxed_in": "r²SCAN", "starting_structure": "a calculated one from the Alexandria database"}, "ground_state": {"method": "r²SCAN", "program": "dft", "energy_above_hull_meV_per_atom": 34, "magnetic_order": "none"}, "notes_on_the_results": {"notes": ["The plasma frequency is 5.19 eV in the ab plane and 4.99 along c, with a root mean square of 5.12. On their own k-mesh, these sums have 0.53 states per eV and atom at the Fermi level.", "The resistivity times λ is 14.4 × 10⁻¹⁶ Ω m² in the ab plane and 14.8 along c, with a harmonic mean of 14.6.", "The remaining notes are on the crystal's structure and ground state.", "The crystal lies 34 meV per atom above another structure of this formula, one from the Materials Project in space group Pnma."]}, "run_times": {"this_property": ["r²SCAN single point with band energies, 3 runs (3 atoms, 640 k-points): from 9 s (bands at 320 k-points) to 16 s (bands at 216 k-points) on 4 vCPUs, summing to 40 s.", "BoltzTraP2, band interpolation and Boltzmann transport, 2 runs (3 atoms, 4 bands): 8 s (216 irreducible k-points) and 9 s (84 irreducible k-points) on 4 vCPUs (AMD EPYC).", "Together these used 3.8 vCPU-minutes."]}}